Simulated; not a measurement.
{"formula": "FeNiRh2Pt", "space_group": "P2_1/m", "property": "electric field gradients and quadrupole couplings", "method": {"name": "r²SCAN", "program": "our DFT code", "known_error": "These runs use our DFT code's usual PAW data, as the ground state did."}, "notes": ["The gradients are for atoms at rest. Vzz is the tensor's principal value of largest size. A coupling is the size of eQVzz/h, for the isotope's tabulated quadrupole moment Q (Stone, IAEA, INDC(NDS)-0833, 2021). A site's number counts its element's sites in the structure's order.", "Spin–orbit coupling is left out, which can move the gradients at and beside Pt. In our tests it moved some heavy elements' by next to nothing, and Bi's in Bi₂Se₃ by over half.", "We haven't compared a gradient at Pt with measurement, so the known error doesn't cover it.", "The gradients are those of the magnetic state, whose order, uneven filling of the orbitals or slight distortion can give a site a gradient or an asymmetry that the structure's symmetry forbids. Where it makes a site's atoms differ, the largest is given. An NQR line leaves out the hyperfine field of that order, which would split it.", "The remaining notes are on the crystal's structure and ground state.", "r²SCAN puts the magnetic metals Cr, Fe and Co too low in energy beside many of their compounds, so one that has been made can seem unstable, most of all where that element is among its competing phases.", "r²SCAN can give a metal moments that are too large, or that the real one lacks, and can choose the wrong order."], "caution": "Some of these results are doubtful; see the notes after them.", "values": {"sites": {"Fe": {"Vzz_1e21_V_per_m2": -0.95, "asymmetry": 0.04}, "Ni": {"Vzz_1e21_V_per_m2": 1.63, "asymmetry": 0.62, "isotope": "61Ni", "quadrupole_coupling_size_MHz": 6.39, "highest_NQR_line_MHz": 3.39}, "Rh1": {"Vzz_1e21_V_per_m2": 1.38, "asymmetry": 0.61}, "Rh2": {"Vzz_1e21_V_per_m2": 1.79, "asymmetry": 0.72}, "Pt": {"Vzz_1e21_V_per_m2": -1.06, "asymmetry": 0.68, "Vzz_axis": "along b"}}}, "structure": {"cell": {"a": 5.872, "b": 3.79, "c": 5.983, "beta": 89.39}, "sites": [["Fe", "2e", 0.1574, 0.25, 0.0546], ["Ni", "2e", 0.9477, 0.25, 0.6582], ["Rh", "2e", 0.5552, 0.25, 0.8514], ["Rh", "2e", 0.7729, 0.25, 0.2348], ["Pt", "2e", 0.3347, 0.25, 0.452]], "relaxed_in": "r²SCAN", "starting_structure": "a calculated one from the Alexandria database"}, "ground_state": {"method": "r²SCAN", "program": "our DFT code", "energy_above_hull_meV_per_atom": 66, "magnetic_order": "antiferromagnetic"}, "notes_on_the_results": {"notes": ["At Pt, a coarser mesh of k-points changes the gradient by 6%.", "By Löwdin's projections in our DFT code, Pt's d orbitals hold 8.99 electrons, and dxy + dx²−y² − (dxz + dyz)/2 − dz² is +0.01, with z along the axis of Vzz. These counts move charge from anions to cations, so they compare only between sites with like neighbours, and to about 0.03 electron. A positive imbalance makes Vzz more positive, but uneven p orbitals, which aren't counted, often outweigh it.", "The gradient at Pt is what is left of large parts that cancel.", "The gradient at Ni is less sure than the known error says. In our repeats of gradients over 0.3 × 10²¹ V/m² that passed our other checks, our DFT code's and VASP's sizes differed by over a quarter at 17 of 48 sites of Ni, against 4% of the sites of most other elements.", "At Fe, Ni, Rh1 and Rh2, a coarser mesh of k-points may change the gradient by up to a quarter, or by 0.04 × 10²¹ V/m² where it is small."]}, "run_times": {"this_property": ["Our DFT code, r²SCAN single point with electric field gradients (20 atoms, 728 k-points, spin-polarised): 1.9 min on 16 vCPUs (Intel Xeon).", "Our DFT code, r²SCAN single point with electric field gradients on a coarser k-mesh as a check (20 atoms, 324 k-points, spin-polarised): 3.4 min on 16 vCPUs (Intel Xeon).", "Our DFT code, r²SCAN single point (20 atoms, 324 k-points, spin-polarised): 4.6 min on 16 vCPUs (Intel Xeon).", "Together these used 2.6 vCPU-hours."]}}